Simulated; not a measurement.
{"material": "amorphous Hf₇₃Al₁₉Ti₈ oxide", "family": "amorphous high-κ oxides", "design": {"base": "Hf", "second": "Ti", "second_percent": 8, "third": "Al", "third_percent": 19, "fourth": null, "fourth_percent": 0, "nitrogen": 0}, "nominal_atomic_percent": {"Al": 6.54, "Hf": 25.13, "O": 65.58, "Ti": 2.75}, "method": "One cell of this glass, which learned potentials quenched from the melt and DFT then relaxed. One cell's values scatter about the glass's. Springs kept the hot anions from pairing. So fast a quench leaves more disorder than a real glass has, and the composition may really crystallise or unmix. VASP then calculated the cells in r²SCAN+rVV10 at one k-point, without spin. A cell counts as relaxed if no force is over 0.15 eV/Å. A learned potential proposes how the ions follow a strain or a field, and directions in which it slides are pinned. That can leave one cell's modulus a fifth too high. The moduli are Voigt's averages, an upper bound. Neighbours are counted within 1.32 times the cation's usual distance to its three nearest anions, and their means are over the cations. The mean bond length averages each kind of bond's median. The formation energy is from the elements' crystals and molecules, whose runs had their own cutoff and k-meshes, with no correction. The electrons' responses are plain r²SCAN's. The spectrum is of independent electrons on a finer mesh, with the empty bands raised by HSE06's shift. Tauc's line is fitted where α is 30,000 to 200,000 per cm, and no gap is given where it ends well below the cells' lowest transitions. The index is at 633 nm, from ε∞ in a finite field, with that spectrum's dispersion.", "check_against_measurements": {"summary": "Against measurements on dense films and bulk glasses of oxides and oxynitrides, this method's mean error, and its root-mean-square error in a change, were: density 1% low and 5% (45 cases); Young's modulus 18% low and 21% (29 cases); index 1% high and 3% (34 cases); dielectric constant κ 3% low and 37% (76 cases); Tauc gap 13% low and 23% (31 cases, and 1 with no value). Over amorphous materials of all sorts, they were 1% high and 2% for 50 bond lengths, and 1% high and 13% for 53 coordination numbers. No formation energy or thermal conductivity was compared.", "properties": {"density": {"bar": "met", "least_change_taken_as_resolved": "12%"}, "Young's modulus": {"bar": "missed, with an error in a change of 21% (23% among films), against a bar of 11% and 64% for predicting no change", "least_change_taken_as_resolved": "26%"}, "refractive index": {"bar": "missed, with an error in a change of 4.1% among films, against a bar of 3.5% and 19% for predicting no change", "least_change_taken_as_resolved": "7%"}, "dielectric constant κ": {"bar": "missed, with an error in a change of 37% (45% among films), against a bar of 15% and 90% for predicting no change", "least_change_taken_as_resolved": "57%"}, "Tauc gap": {"bar": "missed, with an error in a change of 23%, against a bar of 9% and 39% for predicting no change", "least_change_taken_as_resolved": "26%"}, "mean bond length": {"bar": "missed, with an error in a change of 2.7% among films, against a bar of 2% and 22% for predicting no change", "least_change_taken_as_resolved": "4%"}, "mean coordination number": {"bar": "missed, with an error in a change of 13% (15% among films), against a bar of 10% and 69% for predicting no change", "least_change_taken_as_resolved": "17%"}}}, "atoms_in_the_cell": {"Al": 6, "Hf": 25, "O": 65, "Ti": 3}, "density_g_per_cm3": 7.941, "youngs_modulus_gpa": 122.228, "mean_coordination": 5.706, "mean_bond_length_angstrom": 2.039, "formation_energy_ev_per_atom": -3.59, "bulk_modulus_gpa": 107.835, "shear_modulus_gpa": 46.613, "failures": [], "structure_from_the_learned_potential": {"cubic_cell_side_angstrom": 10.7, "positions_angstrom": {"Al": [[1.746, 4.501, 4.235], [7.028, 2.782, 4.324], [9.46, 4.38, 10.49], [7.844, 9.06, 1.296], [1.332, 5.414, 8.849], [4.275, 4.237, 2.826]], "Hf": [[7.046, 0.678, 7.093], [4.165, 1.929, 4.809], [4.229, 9.501, 0.776], [9.258, 0.627, 3.597], [4.474, 6.097, 10.435], [3.867, 9.651, 4.24], [6.51, 8.559, 8.866], [6.039, 1.218, 1.63], [1.083, 9.094, 1.596], [3.459, 2.707, 0.19], [4.828, 6.588, 4.603], [1.501, 5.601, 1.038], [1.717, 7.022, 6.327], [1.536, 0.176, 6.152], [6.597, 3.687, 9.597], [7.229, 5.597, 2.061], [4.223, 4.262, 7.442], [9.704, 3.856, 3.379], [9.563, 7.393, 9.243], [0.944, 2.368, 9.087], [7.585, 8.381, 4.351], [9.871, 3.108, 6.572], [4.176, 0.149, 8.239], [8.774, 0.942, 9.942], [7.196, 5.751, 6.949]], "O": [[0.723, 1.66, 7.176], [6.313, 4.028, 7.649], [8.798, 10.501, 0.768], [0.968, 8.922, 5.957], [5.522, 8.558, 4.073], [7.466, 1.623, 2.973], [5.333, 3.386, 4.071], [6.909, 6.639, 5.131], [3.379, 4.808, 1.291], [8.792, 2.414, 4.852], [4.684, 9.346, 9.502], [6.26, 5.082, 0.373], [3.727, 0.123, 6.099], [7.714, 7.481, 2.369], [1.144, 7.219, 2.052], [7.981, 9.955, 5.731], [5.595, 1.527, 8.283], [7.676, 10.34, 8.87], [4.73, 7.594, 0.892], [4.967, 2.954, 1.591], [3.334, 7.878, 5.274], [5.425, 5.693, 2.871], [9.026, 4.653, 1.481], [0.392, 10.6, 2.721], [2.234, 9.613, 0.015], [4.419, 0.843, 0.348], [0.343, 4.032, 8.03], [7.997, 7.427, 7.833], [0.499, 6.834, 8.025], [6.215, 1.681, 5.544], [10.683, 8.505, 10.556], [2.891, 1.716, 9.119], [7.177, 2.073, 10.679], [2.183, 10.008, 7.989], [5.575, 6.701, 8.84], [5.772, 9.712, 7.307], [2.295, 0.662, 4.289], [0.437, 3.37, 4.875], [8.394, 9.657, 3.019], [1.97, 1.753, 1.225], [5.068, 5.658, 6.325], [3.417, 2.883, 6.374], [10.094, 9.115, 8.118], [2.65, 5.526, 7.551], [0.156, 0.508, 9.643], [8.227, 4.849, 9.332], [9.917, 2.723, 10.23], [8.742, 4.718, 6.381], [4.496, 4.014, 9.516], [7.738, 4.361, 3.619], [2.981, 9.276, 2.482], [2.796, 2.978, 3.504], [2.481, 6.378, 10.057], [10.303, 0.151, 5.315], [10.219, 2.143, 2.575], [6.22, 9.878, 1.259], [8.63, 1.869, 7.743], [9.342, 7.83, 5.223], [1.788, 3.905, 10.154], [10.622, 5.715, 10.259], [3.334, 5.29, 4.081], [7.917, 8.068, 10.41], [4.826, 0.53, 3.328], [0.964, 5.874, 5.078], [0.826, 4.526, 2.639]], "Ti": [[0.913, 9.643, 9.289], [9.739, 9.207, 6.222], [1.392, 1.695, 2.852]]}}, "structure_relaxed_by_dft": {"cubic_cell_side_angstrom": 10.669, "positions_angstrom": {"Al": [[1.74, 4.479, 4.22], [7.006, 2.827, 4.327], [9.435, 4.357, 10.45], [7.819, 9.038, 1.3], [1.344, 5.391, 8.838], [4.272, 4.23, 2.807]], "Hf": [[7.052, 0.7, 7.088], [4.168, 1.897, 4.766], [4.202, 9.467, 0.762], [9.201, 0.645, 3.608], [4.49, 6.065, 10.374], [3.827, 9.592, 4.222], [6.498, 8.552, 8.862], [6.029, 1.202, 1.644], [1.04, 9.084, 1.578], [3.447, 2.707, 0.209], [4.823, 6.545, 4.595], [1.506, 5.604, 1.033], [1.735, 6.985, 6.324], [1.524, 0.203, 6.125], [6.582, 3.614, 9.578], [7.221, 5.61, 2.036], [4.2, 4.157, 7.427], [9.667, 3.867, 3.367], [9.525, 7.348, 9.212], [0.954, 2.35, 9.064], [7.527, 8.393, 4.356], [9.837, 3.135, 6.57], [4.166, 0.146, 8.184], [8.789, 0.909, 9.95], [7.107, 5.743, 6.993]], "O": [[0.705, 1.674, 7.155], [6.283, 3.977, 7.644], [8.899, 10.39, 0.784], [0.978, 8.897, 5.953], [5.476, 8.506, 4.002], [7.449, 1.717, 2.95], [5.309, 3.393, 4.062], [6.854, 6.683, 5.198], [3.384, 4.796, 1.275], [8.762, 2.425, 4.855], [4.644, 9.315, 9.447], [6.26, 5.057, 0.359], [3.728, 0.097, 6.051], [7.755, 7.488, 2.388], [1.133, 7.218, 2.057], [7.96, 9.939, 5.739], [5.591, 1.543, 8.293], [7.666, 10.316, 8.863], [4.778, 7.573, 0.852], [4.972, 2.95, 1.581], [3.341, 7.831, 5.285], [5.424, 5.684, 2.851], [8.983, 4.624, 1.469], [0.348, 10.554, 2.754], [2.222, 9.563, 10.669], [4.367, 0.837, 0.386], [0.335, 4.037, 8.027], [7.973, 7.435, 7.809], [0.527, 6.825, 8.019], [6.196, 1.698, 5.539], [10.662, 8.452, 10.51], [2.914, 1.743, 9.074], [7.189, 2.018, 0.011], [2.188, 10.009, 7.95], [5.598, 6.655, 8.758], [5.775, 9.712, 7.286], [2.294, 0.66, 4.258], [0.44, 3.346, 4.853], [8.148, 9.765, 3.025], [1.906, 1.747, 1.19], [5.034, 5.54, 6.285], [3.359, 2.815, 6.325], [10.058, 9.077, 8.095], [2.664, 5.471, 7.542], [0.176, 0.484, 9.588], [8.198, 4.824, 9.299], [9.904, 2.702, 10.216], [8.671, 4.719, 6.39], [4.495, 3.986, 9.507], [7.715, 4.411, 3.633], [2.942, 9.26, 2.453], [2.797, 2.961, 3.453], [2.491, 6.38, 10.027], [10.271, 0.158, 5.314], [10.175, 2.139, 2.569], [6.218, 9.869, 1.14], [8.613, 1.888, 7.76], [9.329, 7.845, 5.13], [1.79, 3.908, 10.121], [10.595, 5.695, 10.243], [3.312, 5.278, 4.047], [7.894, 8.026, 10.394], [4.841, 0.489, 3.316], [0.95, 5.84, 5.085], [0.819, 4.519, 2.624]], "Ti": [[0.924, 9.577, 9.242], [9.721, 9.168, 6.197], [1.364, 1.694, 2.834]]}}, "run_times": ["melt and quench on the learned potential PET-MAD-S 1.6 (with VASP's single points, to correct its pressure), 6 runs (99 to 101 atoms): 5,629 to 9,289 s each on 4 vCPUs (AMD EPYC).", "r²SCAN+rVV10 relaxation in VASP, 6 runs (99 to 101 atoms): 364 to 1,047 s each on 16 vCPUs (AMD EPYC, Intel Xeon).", "r²SCAN response to a field in VASP, 4 runs (99 to 101 atoms): 681 to 1,608 s each on 16 vCPUs (AMD EPYC, Intel Xeon).", "r²SCAN+rVV10 force constants in VASP, 4 runs (99 to 101 atoms): 651 to 1,127 s each on 16 vCPUs (AMD EPYC, Intel Xeon).", "r²SCAN+rVV10 elastic constants in VASP, 5 runs (99 atoms): 533 to 1,978 s each on 16 vCPUs (AMD EPYC, Intel Xeon).", "HSE06 levels in VASP, 4 runs (99 to 101 atoms): 143 to 334 s each on 16 vCPUs (AMD EPYC, Intel Xeon).", "r²SCAN optical spectrum in VASP, 4 runs (99 to 101 atoms): 470 to 665 s each on 16 vCPUs (AMD EPYC, Intel Xeon).", "r²SCAN+rVV10 elastic constants in VASP, with no result: 1,363 s on 16 vCPUs (Intel Xeon)."]}